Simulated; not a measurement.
{"title": "P₂(g) → P₂*, on GaAs(001)-c(4×4)β", "sort": "adsorption of a growth species", "process": "epitaxy on GaAs from the vapour, or its doping, pretreatment or contamination", "equation": "P₂(g) → P₂*", "surface": "GaAs(001)-c(4×4)β: blocks of three As dimers on a whole layer of As. It is clean. In the equation, * marks a group on the surface.", "molecules": ["diphosphorus"], "series": [{"series": "adsorption of a growth species, as the reaction changes (crystal: GaAs; face: (001)-c(4×4)β; cover: none)", "what_changes": "the reaction", "here": "P₂(g) → P₂*"}, {"series": "adsorption of a growth species, as the crystal changes (reaction: P₂(g) → P₂*; face: (001)-c(4×4)β; cover: none)", "what_changes": "the crystal", "here": "GaAs"}, {"series": "adsorption of a growth species, as the face changes (reaction: P₂(g) → P₂*; crystal: GaAs; cover: none)", "what_changes": "the face", "here": "(001)-c(4×4)β"}], "method": {"slab": "The slab has 8 atomic layers, and was built at the bulk's r²SCAN+rVV10 lattice constants. Its lowest two layers are held, as is the underside's ending of H on three dangling bonds in four. The top's reconstruction and cover were chosen, and weren't tested against others. For this record DFT relaxed all but the 28 held atoms of the slab's 74 (Ga₂₄As₃₈H₁₂), in a periodic cell of 11.30 by 11.30 Å at 90° (1.28 nm²) that is 25 Å high.", "dft": "Plane-wave PAW DFT in our DFT code, with a cutoff of 510 eV (around which the plane waves fade out), a 2×2 mesh of k-points shifted from Γ by 0.5 and 0.5 of a step, Gaussian smearing of 0.02 eV and a dipole correction. Each gas is one molecule in a box, at the same cutoff. Structures were converged on r²SCAN+rVV10's own forces, to 0.03 eV/Å unless a doubt says otherwise, by our optimiser, in which a learned potential only chooses the next point. Each energy is then a single point with a search for lower electronic states, magnetic ones included. The values in HSE06-D3(BJ), rev-vdW-DF2, RPBE and ωB97M-V are such single points on r²SCAN+rVV10's structures, and not those methods' own minima or saddles. RPBE has no dispersion term, so can put a state that dispersion binds, as it does a large adsorbed molecule, far too high.", "search": "Where a state's sites or forms were searched, that was done with the potential PET-MAD (PET-MAD-S 1.6, learned from r²SCAN without spin), with D3(BJ) added. DFT relaxed the lowest few, and its lowest is given, passing over any that were seen to have split or swapped atoms. A lower form may exist. Further starts, with the molecule across two opened dimers, were built by rule. The potential also began with the molecule inside the surface's bonds, and from the forms that like molecules took on like faces."}, "known_errors": ["This sort of step hasn't been checked against measurements. Where 17 of our saddles' energies from the gas were set against experiments, mostly for small molecules on silicon and metals, r²SCAN+rVV10 was off by 0.38 eV on average (70% of their mean size), and too low in 16. On the same structures the error was 0.30 eV (55%) in rev-vdW-DF2, 0.28 eV (51%) in RPBE.", "On our structures, mostly of non-metals, VASP's single points repeated 133 of r²SCAN+rVV10's barriers to 0.008 eV on average (1% of their mean size), and 159 reaction energies to 0.012 eV (1%). A finer k-mesh moved such values by under 0.01 eV on average (under 1%), and by 0.17 eV at most.", "Energies are electronic ones, extrapolated to no smearing, with no zero-point, thermal or entropy terms and no spin–orbit coupling. They hold for this slab and coverage, and the slab's size wasn't varied for this case."], "doubts": ["Some of these results are doubtful; see the notes after them."], "values": [{"quantity": "adsorption energy", "definition": "The energy with the molecule in the lowest place that was found, less that of the surface and the molecule apart, so it's negative where it binds. No path from the gas was calculated.", "eV": {"r²SCAN+rVV10": -1.42, "HSE06-D3(BJ)": -1.78, "rev-vdW-DF2": -1.18, "RPBE": -0.53}, "agreement": "The slab's 3 methods with dispersion agree on the sign, and span 0.60 eV, or 42% of r²SCAN+rVV10's value. RPBE, without dispersion, has the same sign as r²SCAN+rVV10."}], "states": {"about": "All of these are r²SCAN+rVV10's, unless a key names another method. An atom's number is its place in the cell, and a bonded neighbour is any atom within about 1.3 times the sum of the covalent radii, which at a saddle can be a mere contact. Bader's charges are left out where their basins were doubtful, and on a slab with covalent bonds between like atoms, where their signs can mislead. Löwdin's are on another scale, and are too positive by the electrons that their orbitals miss, as their mean shows. A slab's gap and edges are those of the whole thin slab at its k-points, surface states and underside included, so they aren't the material's own. Those points omit Γ, so they can overstate even the slab's gap, and serve only to compare states. Where a molecule has no bound empty level, its LUMO is a state of its box. The dipole is the whole cell's, and is positive where its positive end is on top.", "each": [{"state": "the surface", "formula": "Ga₂₄As₃₈H₁₂", "forms_relaxed_by_dft": 1, "loewdin_charges_e": {"mean of all atoms": 0.03}, "gap_eV": {"r²SCAN+rVV10": 1.23, "HSE06-D3(BJ)": 1.67}, "band_edges_from_the_vacuum_eV": {"r²SCAN+rVV10": {"highest_filled": -5.29, "lowest_empty": -4.06}, "HSE06-D3(BJ)": {"highest_filled": -5.5, "lowest_empty": -3.84}}, "dipole_e_Å": -0.42}, {"state": "P₂ in the gas", "formula": "P₂", "bonded_neighbours_Å": {"P1": "P2 1.89", "P2": "P1 1.89"}, "loewdin_charges_e": {"P1": 0.09, "P2": 0.09, "mean of all atoms": 0.09}, "homo_lumo_gap_eV": {"r²SCAN+rVV10": 4.07, "HSE06-D3(BJ)": 4.73}}, {"state": "P₂ on the surface", "formula": "Ga₂₄As₃₈P₂H₁₂", "forms_relaxed_by_dft": 10, "bonded_neighbours_Å": {"P75": "P76 2.27, As5 2.40, As1 2.40", "P76": "P75 2.27, As6 2.41, As4 2.41"}, "loewdin_charges_e": {"P75": 0.03, "P76": 0.02, "mean of all atoms": 0.03}, "gap_eV": {"r²SCAN+rVV10": 1.14, "HSE06-D3(BJ)": 1.59}, "band_edges_from_the_vacuum_eV": {"r²SCAN+rVV10": {"highest_filled": -5.39, "lowest_empty": -4.24}, "HSE06-D3(BJ)": {"highest_filled": -5.61, "lowest_empty": -4.02}}, "dipole_e_Å": -0.47, "positions_Å": "As1 6.00 -0.12 16.80; As4 5.54 -5.53 16.77; As5 3.06 -3.06 16.82; As6 8.47 -2.61 16.79; P75 4.96 -2.02 17.85; P76 6.55 -3.62 17.84"}]}, "notes_on_the_results": {"doubts": ["With the molecule on it, the slab's own As1–As5 and As4–As6 parted, so the adsorption energy includes that opening."]}, "run_times": ["relaxations with the learned potential PET-MAD and D3(BJ), 2 runs (76 atoms): 49 to 267 s each on 8 vCPUs (AMD EPYC, Intel Xeon).", "r²SCAN+rVV10 relaxation in our DFT code, with the learned potential PET-MAD choosing the steps, 11 runs (74 to 76 atoms): 61 to 405 s each on 16 vCPUs (AMD EPYC, AMD EPYC 9755, AMD EPYC 9R45, Intel Xeon).", "r²SCAN+rVV10 single point in our DFT code, with a search for lower electronic states, 11 runs (74 to 76 atoms): 103 to 614 s each on 16 vCPUs (AMD EPYC, Intel Xeon).", "rev-vdW-DF2 single point in our DFT code, with a search for lower electronic states, 2 runs (74 to 76 atoms): 128 to 304 s each on 16 vCPUs (AMD EPYC, Intel Xeon).", "RPBE single point in our DFT code, with a search for lower electronic states, 2 runs (74 to 76 atoms): 141 to 173 s each on 16 vCPUs (Intel Xeon).", "HSE06-D3(BJ) single point in our DFT code, with a search for lower electronic states, 2 runs (74 to 76 atoms): 23 to 24 s each on one H100.", "ωB97M-V single point in our DFT code, with a search for lower electronic states (74 atoms): 62 s on one H100.", "r²SCAN+rVV10 relaxation of a molecule in our DFT code, with the learned potential PET-MAD choosing the steps (2 atoms): 28 s on 8 vCPUs (AMD EPYC).", "r²SCAN+rVV10 single point of a molecule in our DFT code, with a search for lower electronic states (2 atoms): 30 s on 8 vCPUs (AMD EPYC).", "rev-vdW-DF2 single point of a molecule in our DFT code, with a search for lower electronic states (2 atoms): 19 s on 8 vCPUs (AMD EPYC).", "RPBE single point of a molecule in our DFT code, with a search for lower electronic states (2 atoms): 9 s on 8 vCPUs (AMD EPYC).", "HSE06-D3(BJ) single point of a molecule in our DFT code, with a search for lower electronic states (2 atoms): 15 s on 8 vCPUs (AMD EPYC).", "ωB97M-V single point of a molecule in our DFT code, with a search for lower electronic states (2 atoms): 36 s on 8 vCPUs (AMD EPYC)."]}